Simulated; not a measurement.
{"formula": "Mg3Ag2Sn", "space_group": "P4/mmm", "property": "Mössbauer parameters", "of": {"nucleus": "119Sn"}, "method": {"name": "r²SCAN", "program": "dft", "known_error": "In our tests its isomer shifts missed 27 measured ones by 0.12 mm/s on average, and its splittings were typically a quarter off, and too large for tin(II)."}, "notes": ["The parameters are for atoms at rest. Velocities are for the γ ray of 23.87 keV. The splitting has the sign of eQVzz, for the excited level's tabulated quadrupole moment Q of −132 mb (Stone, IAEA, INDC(NDS)-0833, 2021).", "The isomer shift is against CaSnO₃ or SnO₂, from the density at the nucleus by a straight line that is fitted to the measured shifts of 27 sites. How well it ranks similar crystals hasn't been tested.", "Spin–orbit coupling is left out, which can move the gradients at and beside Sn. In our tests it moved some heavy elements' by next to nothing, and Bi's in Bi₂Se₃ by over half."], "structure": {"cell": {"a": 3.283, "c": 11.079}, "sites": [["Mg", "1a", 0, 0, 0], ["Mg", "2g", 0, 0, 0.3012], ["Ag", "2h", 0.5, 0.5, 0.1479], ["Sn", "1d", 0.5, 0.5, 0.5]], "relaxed_in": "r²SCAN", "starting_structure": "a calculated one from the Alexandria database"}, "values": {"sites": {"Sn": {"isomer_shift_mm_per_s": 2.5, "quadrupole_splitting_mm_per_s": 0.55, "Vzz_1e21_V_per_m2": -6.62, "asymmetry": 0, "Vzz_axis": "along c"}}}, "ground_state": {"method": "r²SCAN", "program": "dft", "energy_above_hull_meV_per_atom": 55, "magnetic_order": "none"}, "notes_on_the_results": {"notes": ["By Löwdin's projections, Sn's valence shell holds 1.76 s and 3.38 p electrons, of which the p orbital along the axis of Vzz holds 1.37 electrons, and the two across it 1.01 each on average. These counts move charge from anions to cations, so they compare only between sites with like neighbours, and to about 0.03 electron. In our tests such counts followed large changes of a gradient, but not always those of about 10%. In a few test crystals an s electron was worth about +3.6 mm/s of shift, and a p electron −0.4."]}, "run_times": {"this_property": ["r²SCAN single point with electric field gradients (6 atoms, 3,240 k-points): 10 s on 16 vCPUs (AMD EPYC).", "r²SCAN single point with electric field gradients (6 atoms, 1,536 k-points): 20 s on 4 vCPUs (AMD EPYC).", "r²SCAN single point (6 atoms, 726 k-points): 12 s on 4 vCPUs (AMD EPYC).", "Together these used 4.8 vCPU-minutes."]}}